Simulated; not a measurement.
{"formula": "Ti2PdN", "space_group": "Cmcm", "property": "orbital make-up of the electronic states", "method": {"name": "r²SCAN, with Löwdin's projections of the states", "program": "our DFT code", "known_error": "In our tests on 61 crystals, our DFT code and VASP agreed within 0.05 eV on a centre and 1 point on a share nine times in ten, but another choice of orbitals often changes a share by 10 to 60% of itself, and typically moves a centre by 0.1 eV, or by 0.3 for an early metal's d and 0.7 for a metal's p."}, "notes": ["Our DFT code projects the states on free atoms' orbitals, made orthogonal by Löwdin's method, and our own script averages over energy, so counts and shares are approximate.", "A shell's centre is the mean energy of the middle 80% of its filled states, over all its element's atoms, and its marks are the means around their 10% and 90% points. Its count includes its share of the bonds, so a formally empty shell has one too.", "What a shell has below the lowest energy that is counted, as in the 2s bands of N, O and F, is left out, so its count can be short.", "Energies are from the Fermi level, and states are counted down to −12 eV. A shell may have gaps between its marks, so its centre is a mean and needn't be a level. Weight in a distant band can pull a mark far out, and the centre too.", "Densities of states are of both spins, and are converged to about 5%, except beside narrow peaks and in dips. Those at the Fermi level are averaged over about 0.1 eV, so beside a steep edge they take in its tail.", "The rest of the states lies in shells that aren't named, such as most elements' outer s, or in no orbital, as between the atoms. Most metals' empty p shells aren't projected on, so their neighbours' counts and shares take in part of that weight."], "structure": {"cell": {"a": 2.927, "b": 16.318, "c": 4.237}, "sites": [["Ti", "4c", 0, 0.1098, 0.25], ["Ti", "4c", 0, 0.2866, 0.25], ["Pd", "4c", 0, 0.4509, 0.25], ["N", "4c", 0, 0.699, 0.25]], "relaxed_in": "r²SCAN", "starting_structure": "a calculated one from the Alexandria database"}, "values": {"filled_shells": {"Ti 3d": {"electrons_per_atom": 2.7, "centre_eV": -2.56, "lower_mark_eV": -6.0, "upper_mark_eV": -0.3}, "Pd 4d": {"electrons_per_atom": 9.2, "centre_eV": -3.45, "lower_mark_eV": -4.7, "upper_mark_eV": -2.0}, "N 2p": {"electrons_per_atom": 4.1, "centre_eV": -5.55, "lower_mark_eV": -6.8, "upper_mark_eV": -4.0}}, "states_at_the_fermi_level_per_eV_per_atom": 0.48, "mean_states_per_eV_per_atom_in_ranges_from_the_fermi_level": {"−1.5 to 0 eV": 0.57, "−0.3 to 0 eV": 0.61, "0 to 0.3 eV": 0.52, "0 to 1.5 eV": 0.7}, "shares_at_the_fermi_level_percent": {"Ti 3d": 73, "Pd 4d": 10, "N 2p": 2, "the rest": 15}, "states_at_the_fermi_level_per_eV_per_atom_of_its_element": {"Ti 3d": 0.71, "Pd 4d": 0.18, "N 2p": 0.04}}, "ground_state": {"method": "r²SCAN", "program": "our DFT code", "energy_above_hull_meV_per_atom": 22, "magnetic_order": "none"}, "notes_on_the_results": {"notes": ["Within 1.5 eV of the Fermi level the density of states, per eV and atom and averaged over about 0.1 eV, is highest (0.91) at +1.40 eV. Within 1.5 eV of the Fermi level it is lowest (0.33) at the lower end of that range."]}, "run_times": {"this_property": ["Our DFT code, r²SCAN single point with density of states (8 atoms, 1,296 k-points, 8,464-point k-mesh for the density of states): 39 s on 16 vCPUs (AMD EPYC)."]}}